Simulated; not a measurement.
{"formula": "La2Rh4GaSn3", "space_group": "P-4m2", "property": "Mössbauer parameters", "of": {"nucleus": "119Sn"}, "method": {"name": "r²SCAN", "program": "dft", "known_error": "In our tests its isomer shifts missed 27 measured ones by 0.12 mm/s on average, and its splittings were typically a quarter off, and too large for tin(II)."}, "notes": ["The parameters are for atoms at rest. Velocities are for the γ ray of 23.87 keV. The splitting has the sign of eQVzz, for the excited level's tabulated quadrupole moment Q of −132 mb (Stone, IAEA, INDC(NDS)-0833, 2021). A site's number counts its element's sites in the structure's order.", "The isomer shift is against CaSnO₃ or SnO₂, from the density at the nucleus by a straight line that is fitted to the measured shifts of 27 sites. How well it ranks similar crystals hasn't been tested.", "Spin–orbit coupling is left out, which can move the gradients at and beside Sn. In our tests it moved some heavy elements' by next to nothing, and Bi's in Bi₂Se₃ by over half."], "values": {"sites": {"Sn1": {"isomer_shift_mm_per_s": 1.68, "quadrupole_splitting_mm_per_s": 0.55, "Vzz_1e21_V_per_m2": -6.65, "asymmetry": 0, "Vzz_axis": "along c"}, "Sn2": {"isomer_shift_mm_per_s": 1.67, "quadrupole_splitting_mm_per_s": 0.53, "Vzz_1e21_V_per_m2": -6.35, "asymmetry": 0.06, "Vzz_axis": "along c (towards a neighbouring Rh)"}}, "mean_isomer_shift_mm_per_s": 1.67}, "structure": {"cell": {"a": 4.467, "c": 10.603}, "sites": [["La", "2g", 0, 0.5, 0.2538], ["Rh", "1a", 0, 0, 0], ["Rh", "1b", 0.5, 0.5, 0], ["Rh", "2g", 0, 0.5, 0.6248], ["Ga", "1c", 0.5, 0.5, 0.5], ["Sn", "1d", 0, 0, 0.5], ["Sn", "2g", 0, 0.5, 0.8695]], "relaxed_in": "r²SCAN", "starting_structure": "a calculated one from the Alexandria database"}, "ground_state": {"method": "r²SCAN", "program": "dft", "energy_above_hull_meV_per_atom": 26, "magnetic_order": "none"}, "notes_on_the_results": {"notes": ["By Löwdin's projections, Sn1's valence shell holds 1.28 s and 2.68 p electrons, of which the p orbital along the axis of Vzz holds 0.97 electrons, and the two across it 0.85 each on average; Sn2's valence shell holds 1.34 s and 2.80 p electrons, of which the p orbital along the axis of Vzz holds 0.96 electrons, and the two across it 0.92 each on average. These counts move charge from anions to cations, so they compare only between sites with like neighbours, and to about 0.03 electron. In our tests an imbalance of under 0.2 electron followed the gradient poorly. In a few test crystals an s electron was worth about +3.6 mm/s of shift, and a p electron −0.4."]}, "run_times": {"this_property": ["r²SCAN single point with electric field gradients (10 atoms, 1,960 k-points): 33 s on 16 vCPUs (AMD EPYC).", "r²SCAN single point with electric field gradients (10 atoms, 864 k-points): 59 s on 4 vCPUs (AMD EPYC).", "r²SCAN single point (10 atoms, 432 k-points): 54 s on 4 vCPUs (AMD EPYC).", "Together these used 16 vCPU-minutes."]}}